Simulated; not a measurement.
{"formula": "CaPd2P2", "space_group": "I4/mmm", "property": "core-level binding energy in X-ray photoemission", "of": {"line": "Pd 3d5/2"}, "method": {"name": "HSE06 without the valence electrons' spin–orbit coupling, with a core electron lifted to the Fermi level on one atom in a supercell of 40 atoms, and the valence electrons relaxed (ΔSCF)", "program": "dft", "known_error": "In our tests without moments, this calculation in HSE06 put 15 measured lines of elements past Ti too low by 0.4 to 2.8 eV, so only differences between one element's crystals should be set against measurements."}, "notes": ["The energies are the calculation's own, with no measured line to set their scale. In the supercell, the DFT code's search for a lower state of the electrons was off. Satellites, vibrations and surfaces are left out."], "caution": "The crystal's structure or ground state is in some doubt; see the notes after the results.", "values": {"binding_energy_from_the_fermi_level_eV": 334.29, "counted_from": "the Fermi level"}, "structure": {"cell": {"a": 4.143, "c": 9.705}, "sites": [["Ca", "2a", 0, 0, 0], ["Pd", "4d", 0, 0.5, 0.25], ["P", "4e", 0, 0, 0.3884]], "relaxed_in": "r²SCAN", "starting_structure": "a calculated one from the Materials Project"}, "ground_state": {"method": "r²SCAN", "program": "dft", "energy_above_hull_meV_per_atom": 0, "magnetic_order": "none"}, "notes_on_the_results": {"notes": ["The same calculation in plain r²SCAN gives 336.69 eV. Part of that difference is the core's own, and alike in all of the element's crystals.", "The remaining notes are on the crystal's structure and ground state.", "Learned potentials relaxed some other structures of this formula and put them higher, and DFT didn't calculate them, so one may still be lower."]}, "run_times": {"this_property": ["HSE06 single point (5 atoms, 256 k-points): 20 s on 16 vCPUs (AMD EPYC).", "HSE06 ΔSCF core-level binding energy from a ground state and a spin-polarised core-hole run (40 atoms, 32 k-points): 11 min on 32 vCPUs (AMD EPYC).", "r²SCAN single point (5 atoms, 256 k-points): 4 s on 4 vCPUs (Intel Xeon).", "r²SCAN ΔSCF core-level binding energy from a ground state and a spin-polarised core-hole run (40 atoms, 32 k-points): 50 s on 16 vCPUs (AMD EPYC).", "Together these used 6.2 vCPU-hours."]}}